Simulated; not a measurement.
{"formula": "Ca2AlWO6", "space_group": "P2_1/c", "property": "band gap", "method": {"name": "HSE06, without phonons or spin–orbit coupling", "program": "dft", "known_error": "In our one test on a magnet of a 4d or 5d metal HSE06's gap was about 2 eV wider than the measured one, and in 44 magnetic insulators of 3d metals it missed by 0.7 eV on average."}, "notes": ["Those differ slightly, which adds to the error of any difference between the runs, and can by itself fail a check.", "The least direct gap is taken within one spin.", "HSE06's band edges were sought on its k-mesh, at points where the ground state's bands lie at or near their edges, and where its own levels pointed to a narrower gap. So a place that symmetry doesn't fix is usually taken from those bands, and is only rough.", "Spin–orbit coupling, which is left out, may change this gap.", "An atomic sphere holds only a third to three quarters of a 4d or 5d ion's spin.", "Coordinates of k are in the reciprocal axes of the conventional cell.", "The remaining notes are on the crystal's structure and ground state.", "The gap in r²SCAN+U may be too narrow, but a U on Mo or W can also open a gap in a crystal that is really a metal.", "The magnetic orders were compared without spin–orbit coupling, which is strong on W, and can change which is lowest.", "r²SCAN+U can choose the wrong magnetic order, or give one to a crystal that really has none.", "A U can give moments to a compound with one d electron that really has none, as it does the metal SrVO₃, and VO₂, whose ions really pair."], "caution": "Some of these results are doubtful; see the notes after them.", "structure": {"cell": {"a": 5.32, "b": 5.406, "c": 9.332, "beta": 125.11}, "sites": [["Ca", "4e", 0.2464, 0.0393, 0.7516], ["Al", "2a", 0, 0, 0], ["W", "2d", 0.5, 0, 0.5], ["O", "4e", 0.1784, 0.2089, 0.4655], ["O", "4e", 0.2433, 0.7024, 0.4607], ["O", "4e", 0.3151, 0.0175, 0.243]], "relaxed_in": "r²SCAN+U (U = 3 eV on W)", "starting_structure": "a calculated one from the Alexandria database"}, "values": {"band_gap_eV": 1.45, "gap_type": "indirect", "valence_top_at": "near k = (0.17, 0.03, 0.29)", "conduction_bottom_at": "Γ", "least_direct_gap_eV": 1.48, "least_direct_gap_at": "near k = (0.05, 0, 0.39)", "band_gap_with_spin_orbit_eV": null, "sizes_of_the_largest_moments_within_atomic_spheres_μB": {"W": 0.42}}, "ground_state": {"method": "r²SCAN+U", "program": "dft", "energy_above_hull_meV_per_atom": 26, "band_gap_eV": 1.4, "band_gap_with_spin_orbit_eV": 1.39, "magnetic_order": "ferromagnetic"}, "notes_on_the_results": {"notes": ["Both edges belong to the majority spin.", "HSE06 can hold up moments and open a false gap in a compound of a 4d or 5d metal that is really a metal, as many ruthenates and molybdates are.", "HSE06 with spin–orbit coupling isn't set up here for magnets. The change that the coupling makes in r²SCAN+U would leave a gap of 1.44 eV, but what it does to this partly filled shell there needn't hold in HSE06.", "The remaining notes are on the crystal's structure and ground state.", "The lowest calculated mixture of competing phases rests on the fitted energy of W, with which that metal's compounds are usually off by 0.1 eV for each of its atoms, and seldom by over 0.3. Alloys and other metal-rich compounds of W are left out in r²SCAN+U, and one of them might lower the mixture."]}, "run_times": {"this_property": ["HSE06 single point with band energies (20 atoms, 36 k-points, bands at 9 k-points, spin-polarised): 97 s on 16 vCPUs (AMD EPYC).", "PBEsol+U single point, 2 runs (20 atoms, 12 k-points, spin-polarised): 8 to 9 s each on 4 vCPUs (AMD EPYC).", "PBEsol+U search for the lowest filling of the orbitals (20 atoms, 12 k-points, spin-polarised, light settings): 80 s on 4 vCPUs (AMD EPYC).", "HSE06 single point with band energies (20 atoms, 36 k-points, bands at 9 k-points, spin-polarised): 5.0 min on 16 vCPUs (AMD EPYC).", "Together these used 1.9 vCPU-hours."]}}